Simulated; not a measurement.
{"formula": "Mo2(PO4)3", "space_group": "P1", "property": "band gap and magnetic moments under pressure", "method": {"name": "r²SCAN+U (U = 2.7 eV on Mo), from cells of slightly less and more volume with the shape and atoms relaxed, at 0 K", "program": "dft", "known_error": "In our tests of r²SCAN on nine mostly stiff crystals without moments, the gap's dE/d ln V was on average 1.0 eV from the measured one and its dE/dP 7 meV per GPa, though a soft crystal's error per GPa can be many times that, and those tests say nothing of a magnet's slopes."}, "notes": ["The remaining notes are on the crystal's structure and ground state.", "The gap in r²SCAN+U may be too narrow, but a U on Mo or W can also open a gap in a crystal that is really a metal.", "r²SCAN+U can choose the wrong magnetic order, or give one to a crystal that really has none."], "caution": "The crystal's structure or ground state is in some doubt; see the notes after the results.", "values": {"gap_slope_with_pressure_meV_per_GPa": null, "gap_slope_with_log_volume_eV": null, "least_direct_gap_slope_with_log_volume_eV": null, "log_moment_slope_with_log_volume": null, "hydrostatic_bulk_modulus_GPa": null}, "structure": {"cell": {"a": 8.566, "b": 8.608, "c": 8.887, "alpha": 61.16, "beta": 61.39, "gamma": 60.29}, "sites": [["Mo", "1a", 0, 0, 0], ["Mo", "1a", 0.2108, 0.2272, 0.3598], ["Mo", "1a", 0.4933, 0.5018, 0.511], ["Mo", "1a", 0.7141, 0.7217, 0.8646], ["P", "1a", 0.1071, 0.8238, 0.6909], ["P", "1a", 0.3167, 0.6134, 0.1857], ["P", "1a", 0.3946, 0.1084, 0.6813], ["P", "1a", 0.5965, 0.9047, 0.1779], ["P", "1a", 0.8246, 0.3932, 0.6821], ["P", "1a", 0.8816, 0.333, 0.1868], ["O", "1a", 0.0658, 0.2671, 0.2317], ["O", "1a", 0.1008, 0.8249, 0.8664], ["O", "1a", 0.1491, 0.8011, 0.1641], ["O", "1a", 0.1544, 0.9913, 0.5298], ["O", "1a", 0.2117, 0.0809, 0.842], ["O", "1a", 0.259, 0.6379, 0.6645], ["O", "1a", 0.2749, 0.4555, 0.1928], ["O", "1a", 0.3429, 0.5609, 0.3638], ["O", "1a", 0.3491, 0.1741, 0.5051], ["O", "1a", 0.4264, 0.2622, 0.6858], ["O", "1a", 0.4442, 0.0918, 0.2044], ["O", "1a", 0.495, 0.6312, 0.0267], ["O", "1a", 0.5551, 0.9222, 0.6917], ["O", "1a", 0.5727, 0.7371, 0.3433], ["O", "1a", 0.6014, 0.8957, 0.0085], ["O", "1a", 0.6373, 0.445, 0.6613], ["O", "1a", 0.7177, 0.3412, 0.3623], ["O", "1a", 0.7875, 0.922, 0.1405], ["O", "1a", 0.82, 0.5372, 0.7383], ["O", "1a", 0.8631, 0.1971, 0.8248], ["O", "1a", 0.8708, 0.5209, 0.0385], ["O", "1a", 0.9035, 0.1796, 0.1309], ["O", "1a", 0.9164, 0.8332, 0.7071], ["O", "1a", 0.9839, 0.3867, 0.5011]], "relaxed_in": "r²SCAN+U (U = 2.7 eV on Mo)", "starting_structure": "a calculated one from the Materials Project"}, "ground_state": {"method": "r²SCAN+U", "program": "dft", "energy_above_hull_meV_per_atom": 17, "band_gap_eV": 1.08, "magnetic_order": "ferrimagnetic", "kind_of_order_is_decided_in_this_method": false}, "notes_on_the_results": {"notes": ["Under pressure the structure rearranges, with atoms moving by up to 0.18 Å, so the numbers that follow may be far off, and don't count as results. With 2% less and more volume (steps of 0.02 in ln V), and the shape and atoms relaxed, in the same magnetic order, the pressure changes by +1.06 and −1.02 GPa, which is a bulk modulus of 51.9 GPa. Each 1% of volume changes a by 0.32%, b by 0.38% and c by 0.38%, and the angles too. The r²SCAN+U gap changes by +19 meV when squeezed and by −15 meV when stretched, so dE/d ln V is −0.87 eV and dE/dP is 16.7 meV per GPa. The least direct gap changes by +12 meV when squeezed and by −22 meV when stretched. Those make no single slope. The squeezed side alone gives a dE/d ln V of −0.59 eV and the stretched side −1.11, and neither counts as a result. The integral of the spin density's size, which is 0.19 μB per atom, changes by −0.07% when squeezed and by +0.02% when stretched, so d ln m/d ln V is 0.02. The net moment doesn't change.", "The remaining notes are on the crystal's structure and ground state.", "The crystal's relaxation began in space group C2 with 34 atoms in the primitive cell, and didn't keep that symmetry.", "Another structure of this formula, one from the Materials Project in space group P2_1/c, lies 17 meV per atom below the crystal.", "The magnetic order is undecided, since the lowest states are too close to rank with confidence.", "The gap depends on the order: in r²SCAN+U and on the same k-points, another state, with opposed spins and no net moment, has a gap that is 0.07 eV wider."]}, "run_times": {"this_property": ["r²SCAN+U relaxation in a fixed cell, 11 runs (34 atoms, 108 k-points, spin-polarised): from 6.7 min to 13 min (both of those: 10 steps) on 16 vCPUs (AMD EPYC), summing to 1.8 h.", "r²SCAN+U single point with band energies, 3 runs (34 atoms, 108 k-points, spin-polarised): from 2.0 min (bands at 52 k-points) to 2.5 min (bands at 53 k-points) on 16 vCPUs (AMD EPYC), summing to 6.8 min.", "Together these used 30 vCPU-hours."]}}